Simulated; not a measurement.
{"formula": "TaNb6Ir", "space_group": "Pm-3", "property": "plasma frequency and Fermi velocity", "method": {"name": "r²SCAN", "program": "The DFT code and BoltzTraP2 26.3.1", "known_error": "In our tests on 28 metals, its plasma frequencies missed the measured ones by 13% in the median and were mostly too high, most of all in the magnets Fe and FeSn, at 1.7 and 2.6 times the measured."}, "notes": ["BoltzTraP2 interpolated the bands from 1482 irreducible k-points. The sums over the Fermi surface are at 300 K, without spin–orbit coupling. The plasma frequency is Drude's, unscreened. All electrons are taken to have one mean free path λ, which isn't calculated. Correlations that make electrons heavier are left out."], "values": {"plasma_frequency_eV": 3.42, "rms_fermi_velocity_1e5_m_per_s": 2.67, "resistivity_times_mean_free_path_1e-16_ohm_m2": 12.7}, "structure": {"cell": {"a": 5.212}, "sites": [["Ta", "1a", 0, 0, 0], ["Nb", "6f", 0.2536, 0, 0.5], ["Ir", "1b", 0.5, 0.5, 0.5]], "relaxed_in": "r²SCAN", "starting_structure": "a calculated one from the Alexandria database"}, "ground_state": {"method": "r²SCAN", "program": "dft", "energy_above_hull_meV_per_atom": 31, "magnetic_order": "none"}, "notes_on_the_results": {"notes": ["On their own k-mesh, these sums have 1.11 states per eV and atom at the Fermi level."]}, "run_times": {"this_property": ["r²SCAN single point with band energies, 2 runs (8 atoms, 432 k-points): 23 s (bands at 90 k-points) and 31 s (bands at 38 k-points) on 4 vCPUs (Intel Xeon).", "r²SCAN single point with band energies, 7 runs (8 atoms, 432 k-points): from 7 s (bands at 320 k-points) to 27 s (bands at 1,482 k-points) on 16 vCPUs, summing to 90 s.", "BoltzTraP2, band interpolation and Boltzmann transport, 5 runs (8 atoms, 7 bands): from 4 s (38 irreducible k-points) to 29 s (1,482 irreducible k-points) on 4 vCPUs (Intel Xeon), summing to 47 s.", "Together these used 31 vCPU-minutes."]}}